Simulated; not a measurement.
{"formula": "K2USi6O15", "space_group": "C2/c", "property": "Bader charges", "method": {"name": "r²SCAN+U (U = 1 eV on uranium), with Bader's analysis of the density", "program": "our DFT code", "known_error": "In our tests on over 100 crystals, our DFT code's and VASP's mean charges of an element differed by 0.01 e in the median, and by about 0.3 e at most, in perchlorates, where our DFT code's match a calculation with all the electrons."}, "notes": ["Sites are numbered by element in the order of the structure's list, and are given only where an element's atoms differ by 0.05 e or more.", "A Bader charge is not an oxidation state: in a salt it's usually smaller, and in an alloy it also counts how the atoms share the space.", "Our own script averages the atoms' charges, and gives any maximum of the density on a bond between two like atoms of a non-metal or metalloid to those atoms.", "The values leave out spin–orbit coupling.", "The remaining notes are on the crystal's structure and ground state.", "The ground state's moments on uranium are the spins alone, without the orbital moments that spin–orbit coupling brings. The real moments on uranium, and their order, may be quite different, or they may vanish.", "In our tests on UO₂, CeO₂ and CeF₃, the gap in r²SCAN+U was about 1 to 3 eV too narrow (against the measured gaps in Chen and Kaltsoyannis, J. Phys. Chem. C 126, 11426, 2022; Lukens et al., Chemical Science, 2023; and Itoh et al., Journal of Luminescence, 2009).", "With spin–orbit coupling a gap in r²SCAN+U is usually too narrow, so it needn't be nearer the real one than the gap without.", "r²SCAN+U can choose the wrong magnetic order, or give one to a crystal that really has none."], "caution": "The crystal's structure or ground state is in some doubt; see the notes after the results.", "structure": {"cell": {"a": 17.799, "b": 8.706, "c": 11.909, "beta": 132.38}, "sites": [["K", "8f", 0.0777, 0.1785, 0.1544], ["U", "4e", 0, 0.8362, 0.25], ["Si", "8f", 0.0965, 0.4679, 0.4178], ["Si", "8f", 0.1646, 0.2631, 0.6847], ["Si", "8f", 0.226, 0.0321, 0.5735], ["O", "4e", 0, 0.395, 0.25], ["O", "8f", 0.0841, 0.3514, 0.9201], ["O", "8f", 0.0912, 0.1507, 0.6789], ["O", "8f", 0.0956, 0.3743, 0.535], ["O", "8f", 0.1087, 0.0209, 0.421], ["O", "8f", 0.2008, 0.4214, 0.4575], ["O", "8f", 0.2352, 0.371, 0.8341], ["O", "8f", 0.2437, 0.1664, 0.6856]], "relaxed_in": "r²SCAN+U (U = 1 eV on uranium)", "starting_structure": "a guess, made by putting other elements into another crystal's structure, and relaxing or resizing it with learned potentials"}, "values": {"mean_charges_e": {"K": 0.89, "U": 2.72, "Si": 3.34, "O": -1.64}, "charges_of_unlike_sites_e": {"O1": -1.7, "O2": -1.54, "O3": -1.57, "O4": -1.69, "O5": -1.56, "O6": -1.69, "O7": -1.7, "O8": -1.69}, "mean_basin_volumes_Å3": {"K": 20.3, "U": 17.3, "Si": 2.8, "O": 17.7}}, "ground_state": {"method": "r²SCAN+U", "program": "our DFT code", "energy_above_hull_meV_per_atom": 0, "magnetic_order": "ferromagnetic", "kind_of_order_is_decided_in_this_method": false}, "notes_on_the_results": {"notes": ["The remaining notes are on the crystal's structure and ground state.", "The magnetic order is undecided, since the lowest states are too close to rank with confidence.", "The ground state's band edges weren't searched for again with spin–orbit coupling, so its gap with that may be too wide."]}, "run_times": {"this_property": ["Our DFT code, r²SCAN+U single point with Bader charges (48 atoms, 72 k-points, spin-polarised): 2.7 min on 16 vCPUs (Intel Xeon)."]}}